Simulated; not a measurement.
{"formula": "BN", "space_group": "F-43m", "property": "the electronic and static permittivities, Born charges and optical vibrations at Γ", "method": {"name": "the dielectric response, starting from the crystal as relaxed in r²SCAN0", "program": "our DFT code", "run_in": "r²SCAN0", "as_run": ["Our DFT code calculated the response to a field and the vibrations at Γ by perturbation theory in r²SCAN0, for the relaxed crystal."], "by_quantity": ["birefringence: r²SCAN0, of the electrons alone, at long wavelengths; in size", "refractive index: r²SCAN0, of the electrons alone, at long wavelengths"], "in_general": "Perturbation theory gives the electronic permittivity and, except in most magnets, the Born charges. Where it can't take the ground state's functional, another stands in. Harmonic vibrations give the ions' part. Against measurements, r²SCAN's electronic permittivity was typically 5% off (HSE06's 2%), at worst 31% high or 66% low, and the top frequency 3%. Across 120 crystals, r²SCAN's static permittivity was typically 4% off below 20, and 21% above. Our DFT code gives the electrons' response and force constants. A repeat uses VASP. Our own scripts take slopes where runs give only forces or Berry phases, impose symmetry and sum rules, find the modes, and apply Gonze and Lee's formulas."}, "notes": ["Our DFT code calculated the response to a field and the vibrations at Γ by perturbation theory in r²SCAN0, for the relaxed crystal."], "values": {"electronic_permittivity": 4.3, "static_permittivity": 6.7, "refractive_index": 2.074, "birefringence": 0, "lowest_optical_vibration_at_Γ_in_cm⁻¹": 1085, "highest_vibration_at_Γ_without_the_longitudinal_shift_in_cm⁻¹": 1085, "highest_vibration_at_Γ_with_the_longitudinal_shift_in_cm⁻¹": 1353}, "structure": {"cell": {"a": 3.59}, "sites": [["B", "4a", 0, 0, 0], ["N", "4c", 0.25, 0.25, 0.25]], "relaxed_in": "r²SCAN0", "starting_structure": "a measured one from the Crystallography Open Database"}, "notes_on_the_results": {"notes": ["Electronic permittivity ε∞, with the ions held: 4.30. Well below the gap and above the vibrations, the mean gives a refractive index of 2.074.", "Born charges in e, as means over directions: B +2.00, N −2.00.", "Static permittivity, with the ions free and the cell held: 6.68. The ions' part comes from the vibration at 1085 cm⁻¹, whose kinetic energy is 56% B and 44% N.", "Optical vibrations at Γ, without the longitudinal shift, in cm⁻¹: 1085* (×3). Those marked * are infrared-active. With the field that a long polar wave brings, the highest frequency in any direction is 1353 cm⁻¹."]}, "run_times": {"this_calculation": ["Our DFT code, r²SCAN0 DFPT Γ-point phonons with their ground state (2 atoms, 9×9×9 k-mesh): 9 s on 16 vCPUs (Intel Xeon).", "Our DFT code, r²SCAN0 single point (2 atoms, 6×6×6 k-mesh): 2 s on 16 vCPUs (Intel Xeon).", "Our DFT code, r²SCAN0 DFPT permittivity and Born charges with their ground state, 2 runs (2 atoms): 7 s (9×9×9 k-mesh) and 12 s (6×6×6 k-mesh) on 16 vCPUs (Intel Xeon).", "Together these used 8.0 vCPU-minutes."]}}